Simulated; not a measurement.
{"formula": "MgPd2Sn", "space_group": "P4/mmm", "property": "orbital make-up of the electronic states", "method": {"name": "r²SCAN, with Löwdin's projections of the states", "program": "our DFT code", "known_error": "In our tests on 61 crystals, our DFT code and VASP agreed within 0.05 eV on a centre and 1 point on a share nine times in ten, but another choice of orbitals often changes a share by 10 to 60% of itself, and typically moves a centre by 0.1 eV, or by 0.3 for an early metal's d and 0.7 for a metal's p."}, "notes": ["Our DFT code projects the states on free atoms' orbitals, made orthogonal by Löwdin's method, and our own script averages over energy, so counts and shares are approximate.", "A shell's centre is the mean energy of the middle 80% of its filled states, over all its element's atoms, and its marks are the means around their 10% and 90% points. Its count includes its share of the bonds, so a formally empty shell has one too.", "Energies are from the Fermi level, and states are counted down to −12 eV, or −17 for Sn 5s and Sn 5p. A shell may have gaps between its marks, so its centre is a mean and needn't be a level. Weight in a distant band can pull a mark far out, and the centre too.", "Densities of states are of both spins, and are converged to about 5%, except beside narrow peaks and in dips. Those at the Fermi level are averaged over about 0.1 eV, so beside a steep edge they take in its tail.", "The rest of the states lies in shells that aren't named, such as most elements' outer s, or in no orbital, as between the atoms. Most metals' empty p shells aren't projected on, so their neighbours' counts and shares take in part of that weight.", "These states are calculated without spin–orbit coupling, which would split Sn 5p."], "values": {"filled_shells": {"Pd 4d": {"electrons_per_atom": 9.5, "centre_eV": -3.43, "lower_mark_eV": -4.9, "upper_mark_eV": -2.0}, "Sn 5s": {"electrons_per_atom": 1.4, "centre_eV": -8.3, "lower_mark_eV": -10.1, "upper_mark_eV": -2.4}, "Sn 5p": {"electrons_per_atom": 3.0, "centre_eV": -3.87, "lower_mark_eV": -6.4, "upper_mark_eV": -0.6}}, "states_at_the_fermi_level_per_eV_per_atom": 0.32, "mean_states_per_eV_per_atom_in_ranges_from_the_fermi_level": {"−1.5 to 0 eV": 0.38, "−0.3 to 0 eV": 0.34, "0 to 0.3 eV": 0.3, "0 to 1.5 eV": 0.26}, "shares_at_the_fermi_level_percent": {"Sn 5p": 34, "Pd 4d": 29, "Sn 5s": 7, "the rest": 30}, "states_at_the_fermi_level_per_eV_per_atom_of_its_element": {"Pd 4d": 0.18, "Sn 5s": 0.083, "Sn 5p": 0.43}}, "structure": {"cell": {"a": 4.465, "c": 3.368}, "sites": [["Mg", "1a", 0, 0, 0], ["Pd", "2e", 0, 0.5, 0.5], ["Sn", "1c", 0.5, 0.5, 0]], "relaxed_in": "r²SCAN", "starting_structure": "a calculated one from the Open Quantum Materials Database"}, "ground_state": {"method": "r²SCAN", "program": "our DFT code", "energy_above_hull_meV_per_atom": 32, "magnetic_order": "none"}, "notes_on_the_results": {"notes": ["Within 1.5 eV of the Fermi level the density of states, per eV and atom and averaged over about 0.1 eV, is highest (0.60) at −0.85 eV. It stays above half of that from −1.08 to +0.18 eV. Within 1.5 eV of the Fermi level it is lowest (0.23) at −1.25 eV.", "The remaining notes are on the crystal's structure and ground state.", "The crystal lies 32 meV per atom above another structure of this formula, one from the Materials Project in space group Fm-3m."]}, "run_times": {"this_property": ["Our DFT code, r²SCAN single point with density of states (4 atoms, 704 k-points, 4,500-point k-mesh for the density of states): 27 s on 4 vCPUs (Intel Xeon)."]}}